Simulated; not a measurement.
{"formula": "Sr4Ga2Si5", "space_group": "P2/m", "property": "electric field gradients and quadrupole couplings", "method": {"name": "r²SCAN", "program": "dft", "known_error": "In our tests on 74 crystals, 83 quadrupole couplings of various elements lay typically 10% from the measured ones, and within 25% four times in five, though small ones can be far off."}, "notes": ["The gradients are for atoms at rest. Vzz is the tensor's principal value of largest size. A coupling is the size of eQVzz/h, for the isotope's tabulated quadrupole moment Q (Stone, IAEA, INDC(NDS)-0833, 2021). A site's number counts its element's sites in the structure's order."], "caution": "Some of these results are doubtful; see the notes after them.", "structure": {"cell": {"a": 7.226, "b": 4.707, "c": 8.081, "beta": 94}, "sites": [["Sr", "2m", 0.2257, 0, 0.352], ["Sr", "2m", 0.2656, 0, 0.8675], ["Ga", "2n", 0.4196, 0.5, 0.6254], ["Si", "1b", 0, 0.5, 0], ["Si", "2n", 0.0851, 0.5, 0.6338], ["Si", "2n", 0.3986, 0.5, 0.1098]], "relaxed_in": "r²SCAN", "starting_structure": "a calculated one from the Alexandria database"}, "values": {"sites": {"Sr1": {"Vzz_1e21_V_per_m2": 2.32, "asymmetry": 0.54, "isotope": "87Sr", "quadrupole_coupling_size_MHz": 17.1, "highest_NQR_line_MHz": 2.78}, "Sr2": {"Vzz_1e21_V_per_m2": 1.88, "asymmetry": 0.84, "isotope": "87Sr", "quadrupole_coupling_size_MHz": 13.9, "highest_NQR_line_MHz": 2.17}, "Ga": {"Vzz_1e21_V_per_m2": 5.8, "asymmetry": 0.58, "Vzz_axis": "along b", "isotope": "69Ga", "quadrupole_coupling_size_MHz": 24.0, "highest_NQR_line_MHz": 12.7}, "Si1": {"Vzz_1e21_V_per_m2": -8.05, "asymmetry": 0.47}, "Si2": {"Vzz_1e21_V_per_m2": 2.73, "asymmetry": 0.65}, "Si3": {"Vzz_1e21_V_per_m2": -1.54, "asymmetry": 0.61}}}, "ground_state": {"method": "r²SCAN", "program": "dft", "energy_above_hull_meV_per_atom": 114, "magnetic_order": "none"}, "notes_on_the_results": {"notes": ["By Löwdin's projections, Ga's p orbital along the axis of Vzz holds 0.80 electrons, and the two across it 0.76 each on average. These counts move charge from anions to cations, so they compare only between sites with like neighbours, and to about 0.03 electron. In our tests an imbalance of under 0.2 electron followed the gradient poorly.", "At Sr1, Sr2, Si1, Si2 and Si3, a coarser mesh of k-points may change the gradient by up to a quarter, or by 0.04 × 10²¹ V/m² where it is small.", "Where the asymmetry is near 1, Vzz's sign and axis say little."]}, "run_times": {"this_property": ["r²SCAN single point with electric field gradients, 2 runs (11 atoms): 6 s (324 k-points) and 28 s (700 k-points) on 16 vCPUs.", "r²SCAN single point (11 atoms, 324 k-points): 23 s on 16 vCPUs (Intel Xeon).", "Together these used 15 vCPU-minutes."]}}